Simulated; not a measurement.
{"formula": "Zr6RhAs2", "space_group": "P-62m", "property": "plasma frequency and Fermi velocity", "method": {"name": "r²SCAN", "program": "The DFT code and BoltzTraP2 26.3.1", "known_error": "In our tests on 28 metals, its plasma frequencies missed the measured ones by 13% in the median and were mostly too high, most of all in the magnets Fe and FeSn, at 1.7 and 2.6 times the measured."}, "notes": ["BoltzTraP2 interpolated the bands from 247 irreducible k-points. The sums over the Fermi surface are at 300 K, without spin–orbit coupling. The plasma frequency is Drude's, unscreened. All electrons are taken to have one mean free path λ, which isn't calculated. Correlations that make electrons heavier are left out."], "structure": {"cell": {"a": 7.588, "c": 3.603}, "sites": [["Zr", "3f", 0.4146, 0, 0], ["Zr", "3g", 0.7446, 0, 0.5], ["Rh", "1a", 0, 0, 0], ["As", "2d", "1/3", "2/3", 0.5]], "relaxed_in": "r²SCAN", "starting_structure": "a calculated one from the Alexandria database"}, "values": {"plasma_frequency_eV": 3.31, "rms_fermi_velocity_1e5_m_per_s": 3.37, "resistivity_times_mean_free_path_1e-16_ohm_m2": 15.8, "lowest_plasma_frequency_eV": 2.38, "highest_plasma_frequency_eV": 4.64, "resistivity_times_mean_free_path_along_best_axis_1e-16_ohm_m2": 8.31, "resistivity_times_mean_free_path_along_worst_axis_1e-16_ohm_m2": 28.7}, "ground_state": {"method": "r²SCAN", "program": "dft", "energy_above_hull_meV_per_atom": 24, "magnetic_order": "none"}, "notes_on_the_results": {"notes": ["The plasma frequency is 2.38 eV in the ab plane and 4.64 along c, with a root mean square of 3.31. On their own k-mesh, these sums have 0.74 states per eV and atom at the Fermi level.", "The resistivity times λ is 28.7 × 10⁻¹⁶ Ω m² in the ab plane and 8.31 along c, with a harmonic mean of 15.8."]}, "run_times": {"this_property": ["r²SCAN single point with band energies (9 atoms, 297 k-points, bands at 49 k-points): 22 s on 4 vCPUs (AMD EPYC).", "r²SCAN single point with band energies, 4 runs (9 atoms, 297 k-points): from 11 s (bands at 120 k-points) to 24 s (bands at 320 k-points) on 16 vCPUs (AMD EPYC), summing to 74 s.", "BoltzTraP2, band interpolation and Boltzmann transport, 3 runs (9 atoms, 7 bands): from 3 s (49 irreducible k-points) to 4 s (247 irreducible k-points) on 4 vCPUs (AMD EPYC), summing to 11 s.", "Together these used 22 vCPU-minutes."]}}